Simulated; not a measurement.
{"material": "amorphous SiO₂/largely crystalline HfO₂ with an oxide layer of 50% Li and 50% Ta", "family": "dipole layers between amorphous silica and largely crystalline hafnia", "design": {"dopant": "Li", "codopant": "Ta", "share": 50}, "added_cations_1e14_per_cm2": {"Li": 3.63, "Ta": 3.63}, "method": "Learned potentials made this structure. NEP89 quenched the two films, and PET-MAD relaxed them, and then, with every mass set to 25 u, melted the middle of the stack at 5000 K, held it at 3200 K for 4.5 ps, cooled it to 1400 K in 9 ps and then to 100 K, and relaxed it. r²SCAN at 500 eV (PAW, Γ point, dipole correction) then relaxed it for up to 12 steps, towards 0.12 eV/Å. Atoms tagged 0 stayed where the potentials put them, and those tagged 2 moved as one body. The undoped stacks' and crystalline oxides' values were calculated beforehand in the DFT code, with the same PAW files. A threshold shift is the vacuum step of a blank, which is the same stack with a layer of HfO₂, less this stack's.", "check_against_measurements": "This method missed its check: for six elements, differences between mean shifts were 0.32 V off, where 0.25 was allowed and predicting no change gives 0.44. That supports a large change's direction, and not its size. The other quantities are unchecked. No measured shift was compared for Li.", "limits": "There is no silicon channel, gate metal or fixed charge, and the layer was put at the interface by hand. The potentials have no explicit long-range electrostatics. PET-MAD's energies favour large dipoles more than r²SCAN's do, so it probably exaggerates differences between layers. The slab's free faces can set its gap. The melt's height is fixed by an assumed volume for each oxide, which the added thickness mostly repeats.", "note": "This is one small glass. Its step scatters from glass to glass by 0.6 to 1.2 V, depending on the layer, so only the mean of many is a prediction. A state's shares are as the DFT code divides it among the atoms, and another division would give other shares.", "zero_of_the_shifts": "The blank only adds HfO₂ to HfO₂, which should shift nothing, yet its vacuum step lies 0.26 ± 0.05 V from that of the stack with no layer, for an unknown cause. So the zero of these shifts is unsure by about that much, and those from the blank were mostly more negative than the measured ones.", "threshold_shift_of_all_cells_V": {"mean": -0.584, "standard_error": 0.069, "cells": 128, "mean_from_the_stack_with_no_layer": -0.319}, "r2SCAN": {"vacuum_step_hafnia_less_silica_eV": -0.82, "slab_gap_eV": 4.097, "highest_filled_state_shares": {"O": 0.95, "Si": 0.0, "Hf": 0.05, "Li": 0.0, "Ta": 0.0}, "lowest_empty_state_shares": {"O": 0.32, "Si": 0.0, "Hf": 0.07, "Li": 0.0, "Ta": 0.61}, "threshold_shift_V": -0.802, "largest_force_left_eV_per_angstrom": 0.091, "dopants": {"Li": {"effective_coordination_number": 3.03, "oxygen_bond_angstrom": 1.956, "share_of_its_oxygens_on_Si": 0.42, "share_of_its_oxygens_on_Hf": 0.58}, "Ta": {"effective_coordination_number": 5.51, "oxygen_bond_angstrom": 1.97, "share_of_its_oxygens_on_Si": 0.18, "share_of_its_oxygens_on_Hf": 0.68}}, "Si_O_Si_bridges": 43, "oxygens_on_one_Si": 10, "O_O_bonds": 0}, "structure_from_the_learned_potentials": {"cell_angstrom": [10.5, 10.5, 28.0], "elements": "O Si O Si O O O Si Si Si Si O O O O O O O Si O O O O O O O O Si Si O O O Si Si Si Si O O O O O Si O Si Si O O Si O O O Si Si Si O O Si O O O O O O O O O O Si Si O O Si O O O O Hf O Hf O Hf O O O O O O O Hf O O O O Hf O Hf Hf Hf Hf Hf O O O O O O O O Hf Hf O O O O O O O O Hf Hf O O Hf O Hf O O Hf O Hf O Hf O O Hf O Hf O Hf Hf O Hf O O O O O O Li O O Ta Li Ta Li Ta Li O Ta O O O O O", "tags": "11100011011101111000110011011101001011001111000111100000000100000100000112211211111112122112122122112222121111211122211212222222211211212212112211111111111111111111", "positions_angstrom": [[7.742, 6.186, 12.472], [5.342, 1.664, 14.314], [7.05, 2.014, 10.161], [8.991, 2.382, 6.134], [5.299, 9.043, 7.033], [9.316, 6.219, 5.048], [2.651, 1.252, 10.616], [9.601, 3.477, 12.635], [4.609, 7.704, 7.616], [0.43, 5.008, 10.266], [6.961, 2.424, 11.752], [1.338, 10.042, 9.273], [9.418, 9.768, 7.396], [2.23, 0.977, 13.335], [7.327, 5.422, 9.804], [3.087, 6.951, 11.096], [4.239, 5.215, 9.388], [3.86, 3.095, 7.922], [1.38, 1.75, 6.493], [6.755, 5.609, 5.041], [9.102, 7.08, 14.576], [4.688, 7.759, 9.216], [10.026, 8.776, 5.047], [5.055, 3.831, 5.782], [6.492, 3.974, 11.806], [9.203, 0.809, 9.472], [8.08, 2.36, 7.488], [4.37, 6.579, 10.266], [8.127, 5.914, 14.044], [9.666, 9.905, 14.571], [10.437, 7.407, 7.246], [9.984, 3.961, 11.13], [5.292, 5.45, 5.714], [2.692, 6.386, 6.065], [2.506, 0.65, 9.1], [8.342, 5.941, 8.674], [5.502, 6.381, 11.39], [9.867, 5.622, 9.21], [0.071, 2.704, 6.406], [8.96, 0.892, 5.43], [1.779, 4.38, 9.486], [2.017, 0.363, 11.848], [0.802, 6.067, 11.425], [10.388, 10.297, 10.003], [9.948, 10.167, 5.897], [8.339, 5.241, 7.233], [8.464, 3.611, 5.215], [7.763, 1.362, 8.821], [0.367, 0.216, 11.52], [0.325, 2.644, 13.192], [8.45, 2.322, 12.425], [4.161, 2.634, 6.399], [5.199, 0.071, 7.548], [8.218, 5.172, 5.614], [0.951, 0.298, 5.895], [2.693, 2.35, 5.728], [10.4, 7.28, 5.615], [2.547, 5.174, 7.158], [3.906, 0.121, 8.526], [9.878, 8.781, 9.797], [8.208, 7.57, 8.515], [5.4, 6.366, 7.081], [3.919, 6.022, 5.031], [6.625, 0.3, 8.256], [1.715, 1.569, 8.056], [4.114, 2.707, 14.303], [4.995, 1.237, 6.422], [9.597, 8.398, 8.246], [3.162, 4.442, 8.486], [3.12, 7.67, 6.959], [1.366, 6.71, 5.213], [6.833, 5.478, 11.343], [0.034, 0.983, 17.321], [1.821, 9.699, 22.965], [1.822, 6.201, 22.969], [7.838, 0.775, 17.19], [4.046, 4.425, 18.832], [1.819, 2.699, 22.965], [6.663, 6.171, 17.378], [0.042, 4.464, 17.516], [3.947, 0.993, 18.859], [2.562, 4.53, 17.357], [5.457, 6.132, 19.15], [6.394, 2.241, 15.453], [2.282, 7.856, 17.59], [4.226, 4.452, 20.956], [5.41, 2.709, 19.221], [9.476, 4.457, 20.954], [2.972, 7.95, 22.541], [3.619, 7.534, 13.813], [8.038, 9.659, 19.146], [9.479, 7.949, 20.956], [2.899, 9.729, 19.057], [2.968, 0.95, 22.538], [6.747, 0.952, 21.152], [1.361, 2.691, 17.646], [0.386, 9.699, 21.436], [5.637, 6.201, 21.44], [3.943, 7.914, 18.843], [6.571, 9.657, 17.708], [9.472, 0.956, 20.953], [1.501, 4.452, 21.151], [9.512, 9.703, 22.904], [9.51, 2.704, 22.905], [0.193, 6.444, 19.167], [9.514, 6.201, 22.911], [5.368, 0.93, 17.438], [0.985, 7.909, 13.487], [9.195, 8.001, 18.76], [9.066, 4.323, 18.826], [6.751, 4.453, 21.15], [6.849, 5.931, 15.057], [7.962, 2.58, 18.897], [5.379, 9.648, 19.324], [4.222, 0.951, 20.955], [7.073, 6.201, 22.968], [4.263, 9.702, 22.913], [8.141, 6.159, 18.865], [3.179, 9.498, 14.094], [8.218, 0.952, 22.537], [2.563, 1.021, 17.315], [4.263, 6.199, 22.909], [8.222, 7.95, 22.54], [1.506, 7.951, 21.149], [2.968, 4.449, 22.539], [7.07, 2.703, 22.966], [6.753, 7.95, 21.151], [5.633, 2.702, 21.439], [7.072, 9.7, 22.966], [9.19, 0.896, 18.837], [0.827, 6.456, 15.957], [5.634, 9.7, 21.44], [5.222, 7.957, 17.26], [0.12, 9.7, 19.291], [0.383, 2.702, 21.436], [2.845, 2.74, 19.12], [8.22, 4.452, 22.539], [1.497, 0.95, 21.149], [1.437, 9.809, 17.597], [0.385, 6.202, 21.44], [7.75, 4.29, 17.187], [2.177, 2.986, 14.024], [4.228, 7.957, 20.958], [4.26, 2.701, 22.908], [1.746, 9.41, 15.515], [2.301, 4.944, 13.442], [6.017, 1.604, 12.776], [2.918, 6.137, 19.174], [9.231, 0.612, 15.932], [9.102, 4.544, 13.833], [10.232, 8.594, 17.05], [1.448, 6.074, 17.689], [9.917, 0.764, 13.167], [10.451, 8.326, 15.085], [5.194, 6.521, 14.204], [6.518, 2.657, 17.391], [10.486, 4.667, 15.568], [2.779, 9.476, 12.095], [2.145, 6.65, 12.71], [0.024, 2.65, 19.308], [1.231, 3.034, 15.663], [7.71, 7.966, 17.248], [5.318, 4.238, 17.223], [4.765, 0.129, 14.549]]}, "structure_after_r2SCAN": {"cell_angstrom": [10.5, 10.5, 28.0], "elements": "O Si O Si O O O Si Si Si Si O O O O O O O Si O O O O O O O O Si Si O O O Si Si Si Si O O O O O Si O Si Si O O Si O O O Si Si Si O O Si O O O O O O O O O O Si Si O O Si O O O O Hf O Hf O Hf O O O O O O O Hf O O O O Hf O Hf Hf Hf Hf Hf O O O O O O O O Hf Hf O O O O O O O O Hf Hf O O Hf O Hf O O Hf O Hf O Hf O O Hf O Hf O Hf Hf O Hf O O O O O O Li O O Ta Li Ta Li Ta Li O Ta O O O O O", "tags": "11100011011101111000110011011101001011001111000111100000000100000100000112211211111112122112122122112222121111211122211212222222211211212212112211111111111111111111", "positions_angstrom": [[7.864, 6.162, 12.288], [5.514, 1.467, 14.143], [7.109, 2.04, 10.092], [8.991, 2.382, 6.134], [5.299, 9.043, 7.033], [9.316, 6.219, 5.048], [2.646, 1.277, 10.573], [9.721, 3.371, 12.415], [4.609, 7.704, 7.616], [0.413, 4.918, 10.194], [7.074, 2.359, 11.686], [1.363, 10.012, 9.213], [9.418, 9.768, 7.396], [2.308, 0.801, 13.26], [7.286, 5.364, 9.725], [3.04, 6.864, 10.957], [4.277, 5.183, 9.352], [3.86, 3.095, 7.922], [1.38, 1.75, 6.493], [6.755, 5.609, 5.041], [9.272, 6.965, 14.363], [4.734, 7.739, 9.215], [10.026, 8.776, 5.047], [5.055, 3.831, 5.782], [6.619, 3.912, 11.819], [9.227, 0.772, 9.448], [8.08, 2.36, 7.488], [4.402, 6.537, 10.234], [8.294, 5.812, 13.828], [9.816, 9.795, 14.323], [10.437, 7.407, 7.246], [9.89, 3.812, 10.861], [5.292, 5.45, 5.714], [2.692, 6.386, 6.065], [2.51, 0.647, 9.077], [8.342, 5.941, 8.674], [5.504, 6.277, 11.376], [9.88, 5.689, 9.21], [0.071, 2.704, 6.406], [8.96, 0.892, 5.43], [1.774, 4.334, 9.429], [2.092, 0.273, 11.748], [0.828, 5.781, 11.489], [10.422, 10.264, 9.962], [9.948, 10.167, 5.897], [8.339, 5.241, 7.233], [8.464, 3.611, 5.215], [7.793, 1.342, 8.79], [0.439, 0.124, 11.47], [0.545, 2.631, 12.852], [8.568, 2.193, 12.347], [4.161, 2.634, 6.399], [5.199, 0.071, 7.548], [8.218, 5.172, 5.614], [0.951, 0.298, 5.895], [2.693, 2.35, 5.728], [10.4, 7.28, 5.615], [2.547, 5.174, 7.158], [3.906, 0.121, 8.526], [9.912, 8.75, 9.787], [8.208, 7.57, 8.515], [5.4, 6.366, 7.081], [3.919, 6.022, 5.031], [6.625, 0.3, 8.256], [1.715, 1.569, 8.056], [4.272, 2.485, 14.197], [4.995, 1.237, 6.422], [9.597, 8.398, 8.246], [3.162, 4.442, 8.486], [3.12, 7.67, 6.959], [1.366, 6.71, 5.213], [6.863, 5.409, 11.282], [0.316, 0.764, 17.01], [2.124, 9.474, 22.618], [2.126, 5.976, 22.622], [8.116, 0.578, 16.88], [4.314, 4.22, 18.484], [2.123, 2.473, 22.618], [6.948, 5.941, 17.09], [0.333, 4.281, 17.197], [4.23, 0.767, 18.52], [2.846, 4.315, 16.977], [5.73, 5.932, 18.834], [6.652, 2.036, 15.178], [2.589, 7.651, 17.231], [4.53, 4.226, 20.608], [5.705, 2.487, 18.878], [9.779, 4.231, 20.607], [3.275, 7.724, 22.194], [3.753, 7.403, 13.621], [8.321, 9.445, 18.814], [9.783, 7.723, 20.609], [3.188, 9.506, 18.74], [3.272, 0.724, 22.191], [7.05, 0.726, 20.805], [1.636, 2.472, 17.334], [0.689, 9.474, 21.088], [5.94, 5.975, 21.093], [4.233, 7.691, 18.494], [6.866, 9.432, 17.371], [9.776, 0.73, 20.606], [1.804, 4.226, 20.804], [9.816, 9.478, 22.556], [9.814, 2.478, 22.558], [0.495, 6.247, 18.808], [9.817, 5.975, 22.564], [5.651, 0.706, 17.118], [1.126, 7.858, 13.208], [9.464, 7.766, 18.458], [9.364, 4.108, 18.5], [7.054, 4.227, 20.802], [7.03, 5.78, 14.847], [8.251, 2.366, 18.594], [5.668, 9.405, 18.971], [4.526, 0.725, 20.608], [7.377, 5.975, 22.621], [4.567, 9.476, 22.566], [8.425, 5.923, 18.568], [3.354, 9.371, 13.848], [8.521, 0.726, 22.19], [2.84, 0.803, 16.994], [4.567, 5.973, 22.562], [8.526, 7.725, 22.192], [1.809, 7.725, 20.802], [3.272, 4.223, 22.192], [7.373, 2.477, 22.619], [7.057, 7.724, 20.804], [5.936, 2.477, 21.092], [7.375, 9.474, 22.619], [9.472, 0.668, 18.512], [1.114, 6.26, 15.566], [5.937, 9.474, 21.093], [5.497, 7.723, 16.898], [0.403, 9.486, 18.97], [0.687, 2.476, 21.089], [3.14, 2.535, 18.78], [8.524, 4.226, 22.192], [1.801, 0.725, 20.802], [1.716, 9.59, 17.31], [0.689, 5.976, 21.092], [8.063, 4.063, 16.858], [2.373, 2.835, 13.798], [4.532, 7.731, 20.611], [4.563, 2.475, 22.56], [1.918, 9.252, 15.24], [2.612, 4.786, 13.314], [6.111, 1.452, 12.588], [3.19, 5.915, 18.81], [9.504, 0.548, 15.646], [9.248, 4.446, 13.602], [10.495, 8.368, 16.771], [1.729, 5.867, 17.305], [9.962, 0.7, 12.998], [10.619, 8.23, 14.818], [5.275, 6.417, 14.215], [6.811, 2.444, 17.116], [10.686, 4.49, 15.269], [2.963, 9.436, 11.851], [2.261, 6.477, 12.627], [0.314, 2.439, 18.968], [1.352, 2.823, 15.374], [7.99, 7.734, 16.954], [5.622, 4.049, 16.917], [4.969, -0.079, 14.345]]}, "run_times": ["melt and quench of 2 cells with the learned potential PET-MAD, 64 runs (164 atoms): 1,994 to 6,087 s each on 4 vCPUs (AMD EPYC, Intel Xeon).", "r²SCAN relaxation, 128 runs (164 atoms): 133 to 857 s each on 16 vCPUs (AMD EPYC, Intel Xeon).", "HSE06 single point, 4 runs (164 atoms): 592 to 781 s each on 16 vCPUs (AMD EPYC, Intel Xeon)."]}